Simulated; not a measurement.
{"material": "amorphous Al₈₉Hf₁₁ oxide", "family": "amorphous high-κ oxides", "design": {"base": "Al", "second": "Hf", "second_percent": 11, "third": null, "third_percent": 0, "fourth": null, "fourth_percent": 0, "nitrogen": 0}, "nominal_atomic_percent": {"Al": 34.83, "Hf": 4.31, "O": 60.86}, "method": "One cell of this glass, which learned potentials quenched from the melt and DFT then relaxed. One cell's values scatter about the glass's. Springs kept the hot anions from pairing. So fast a quench leaves more disorder than a real glass has, and the composition may really crystallise or unmix. VASP then calculated the cells in r²SCAN+rVV10 at one k-point, without spin. A cell counts as relaxed if no force is over 0.15 eV/Å. A learned potential proposes how the ions follow a strain or a field, and directions in which it slides are pinned. That can leave one cell's modulus a fifth too high. The moduli are Voigt's averages, an upper bound. Neighbours are counted within 1.32 times the cation's usual distance to its three nearest anions, and their means are over the cations. The mean bond length averages each kind of bond's median. The formation energy is from the elements' crystals and molecules, whose runs had their own cutoff and k-meshes, with no correction. The electrons' responses are plain r²SCAN's. The spectrum is of independent electrons on a finer mesh, with the empty bands raised by HSE06's shift. Tauc's line is fitted where α is 30,000 to 200,000 per cm, and no gap is given where it ends well below the cells' lowest transitions. The index is at 633 nm, from ε∞ in a finite field, with that spectrum's dispersion.", "check_against_measurements": {"summary": "Against measurements on dense films and bulk glasses of oxides and oxynitrides, this method's mean error, and its root-mean-square error in a change, were: density 1% low and 5% (45 cases); Young's modulus 18% low and 21% (29 cases); index 1% high and 3% (34 cases); dielectric constant κ 3% low and 37% (76 cases); Tauc gap 13% low and 23% (31 cases, and 1 with no value). Over amorphous materials of all sorts, they were 1% high and 2% for 50 bond lengths, and 1% high and 13% for 53 coordination numbers. No formation energy or thermal conductivity was compared.", "properties": {"density": {"bar": "met", "least_change_taken_as_resolved": "12%"}, "Young's modulus": {"bar": "missed, with an error in a change of 21% (23% among films), against a bar of 11% and 64% for predicting no change", "least_change_taken_as_resolved": "26%"}, "refractive index": {"bar": "missed, with an error in a change of 4.1% among films, against a bar of 3.5% and 19% for predicting no change", "least_change_taken_as_resolved": "7%"}, "dielectric constant κ": {"bar": "missed, with an error in a change of 37% (45% among films), against a bar of 15% and 90% for predicting no change", "least_change_taken_as_resolved": "57%"}, "Tauc gap": {"bar": "missed, with an error in a change of 23%, against a bar of 9% and 39% for predicting no change", "least_change_taken_as_resolved": "26%"}, "mean bond length": {"bar": "missed, with an error in a change of 2.7% among films, against a bar of 2% and 22% for predicting no change", "least_change_taken_as_resolved": "4%"}, "mean coordination number": {"bar": "missed, with an error in a change of 13% (15% among films), against a bar of 10% and 69% for predicting no change", "least_change_taken_as_resolved": "17%"}}}, "atoms_in_the_cell": {"Al": 34, "Hf": 4, "O": 59}, "density_g_per_cm3": 4.047, "youngs_modulus_gpa": 167.744, "mean_coordination": 4.789, "mean_bond_length_angstrom": 1.851, "formation_energy_ev_per_atom": -3.278, "static_dielectric_constant": 9.118, "refractive_index": 1.732, "tauc_gap_ev": 6.018, "bulk_modulus_gpa": 132.177, "shear_modulus_gpa": 65.093, "electronic_dielectric_constant": 2.95, "hse06_gap_between_levels_at_gamma_ev": 5.528, "failures": [], "structure_from_the_learned_potential": {"cubic_cell_side_angstrom": 10.185, "positions_angstrom": {"Al": [[8.538, 6.08, 1.794], [0.898, 1.966, 6.313], [1.702, 4.399, 4.699], [4.453, 3.959, 5.288], [5.949, 7.765, 3.786], [9.297, 0.424, 7.759], [5.327, 6.91, 8.798], [6.676, 8.707, 0.851], [4.548, 5.881, 1.7], [8.031, 9.428, 5.18], [1.642, 9.902, 8.632], [9.781, 0.731, 0.553], [0.444, 8.031, 10.11], [6.766, 5.001, 4.088], [3.673, 8.267, 0.264], [5.316, 1.03, 5.202], [6.903, 1.52, 0.548], [9.903, 8.844, 2.868], [9.301, 3.582, 2.492], [4.141, 9.305, 2.833], [8.633, 2.975, 8.543], [8.96, 3.662, 5.774], [0.283, 5.347, 9.826], [2.686, 1.618, 3.8], [8.14, 1.394, 3.436], [5.494, 3.749, 9.575], [3.925, 1.602, 7.512], [1.119, 9.399, 5.333], [1.75, 3.626, 8.647], [4.074, 8.632, 6.24], [5.61, 2.996, 2.21], [6.723, 5.28, 7.143], [2.086, 3.732, 1.871], [9.684, 6.644, 4.94]], "Hf": [[1.783, 6.806, 2.74], [8.892, 7.687, 7.633], [3.227, 1.438, 0.244], [2.206, 6.448, 6.957]], "O": [[7.047, 6.933, 7.775], [1.382, 8.758, 3.556], [9.967, 9.122, 8.739], [9.574, 6.784, 9.321], [1.844, 5.411, 8.616], [9.729, 8.463, 5.443], [3.533, 7.631, 2.152], [5.424, 8.521, 9.754], [4.464, 8.375, 4.53], [9.288, 2.015, 6.829], [4.23, 6.521, 0.054], [0.838, 0.247, 7.06], [2.241, 2.47, 7.402], [1.237, 0.841, 9.982], [5.277, 4.325, 1.084], [7.952, 4.04, 7.26], [5.699, 6.173, 3.116], [4.178, 7.308, 7.429], [1.428, 0.969, 4.844], [9.545, 1.879, 1.881], [2.541, 2.053, 2.142], [2.225, 3.446, 0.151], [10.165, 3.82, 8.866], [2.975, 3.199, 4.437], [2.296, 8.437, 6.231], [9.502, 4.771, 1.019], [5.842, 5.114, 5.656], [8.76, 2.842, 4.197], [8.899, 10.001, 3.645], [9.586, 7.058, 3.046], [0.566, 3.684, 5.803], [0.803, 4.108, 3.042], [6.962, 0.712, 4.75], [1.074, 6.618, 0.918], [7.617, 10.151, 0.591], [3.512, 9.833, 1.211], [5.151, 1.75, 0.982], [7.858, 4.746, 2.714], [7.286, 7.897, 4.831], [4.176, 0.689, 3.821], [5.603, 5.105, 8.501], [0.066, 6.496, 6.773], [7.569, 7.252, 1.044], [4.838, 2.46, 6.179], [7.137, 2.148, 2.208], [3.037, 5.152, 2.402], [8.437, 5.352, 5.117], [3.092, 5.043, 5.923], [7.081, 2.898, 9.59], [9.003, 1.355, 9.225], [5.529, 3.575, 3.831], [5.853, 8.929, 2.435], [10.097, 9.198, 1.179], [3.291, 0.353, 8.642], [2.11, 8.353, 9.445], [4.612, 0.083, 6.525], [8.115, 9.579, 6.983], [1.263, 6.156, 4.638], [4.323, 2.619, 8.93]]}}, "structure_relaxed_by_dft": {"cubic_cell_side_angstrom": 10.185, "positions_angstrom": {"Al": [[8.547, 6.086, 1.795], [0.9, 1.968, 6.32], [1.712, 4.4, 4.698], [4.455, 3.958, 5.281], [5.932, 7.761, 3.788], [9.292, 0.429, 7.769], [5.328, 6.914, 8.799], [6.667, 8.701, 0.851], [4.542, 5.872, 1.703], [8.021, 9.431, 5.178], [1.648, 9.898, 8.623], [9.801, 0.738, 0.559], [0.436, 8.029, 10.103], [6.766, 5.003, 4.089], [3.664, 8.261, 0.267], [5.313, 1.034, 5.192], [6.911, 1.514, 0.546], [9.917, 8.85, 2.865], [9.293, 3.586, 2.494], [4.123, 9.303, 2.833], [8.632, 2.976, 8.547], [8.961, 3.665, 5.776], [0.278, 5.354, 9.817], [2.674, 1.613, 3.793], [8.157, 1.393, 3.421], [5.498, 3.754, 9.576], [3.936, 1.599, 7.513], [1.11, 9.401, 5.338], [1.758, 3.632, 8.646], [4.07, 8.631, 6.244], [5.62, 2.989, 2.21], [6.728, 5.287, 7.14], [2.084, 3.726, 1.875], [9.696, 6.64, 4.951]], "Hf": [[1.773, 6.791, 2.735], [8.895, 7.699, 7.619], [3.232, 1.437, 0.239], [2.208, 6.45, 6.951]], "O": [[7.045, 6.942, 7.773], [1.386, 8.76, 3.568], [9.962, 9.123, 8.736], [9.572, 6.788, 9.301], [1.843, 5.417, 8.611], [9.723, 8.456, 5.455], [3.516, 7.627, 2.15], [5.422, 8.521, 9.753], [4.446, 8.371, 4.529], [9.292, 2.023, 6.843], [4.235, 6.519, 0.06], [0.83, 0.25, 7.062], [2.245, 2.47, 7.405], [1.242, 0.843, 9.97], [5.27, 4.315, 1.087], [7.95, 4.039, 7.262], [5.685, 6.168, 3.118], [4.178, 7.308, 7.431], [1.429, 0.969, 4.853], [9.563, 1.874, 1.9], [2.513, 2.038, 2.134], [2.239, 3.45, 0.152], [10.17, 3.817, 8.868], [2.978, 3.198, 4.418], [2.29, 8.444, 6.245], [9.496, 4.768, 1.01], [5.841, 5.113, 5.656], [8.757, 2.843, 4.204], [8.914, 10.002, 3.658], [9.604, 7.059, 3.045], [0.57, 3.682, 5.797], [0.799, 4.13, 3.041], [6.957, 0.709, 4.731], [1.066, 6.616, 0.904], [7.616, 10.14, 0.606], [3.501, 9.827, 1.209], [5.155, 1.735, 1.001], [7.866, 4.762, 2.723], [7.272, 7.902, 4.826], [4.166, 0.686, 3.82], [5.613, 5.111, 8.504], [0.073, 6.492, 6.774], [7.569, 7.247, 1.039], [4.837, 2.461, 6.177], [7.162, 2.168, 2.196], [3.031, 5.149, 2.407], [8.439, 5.357, 5.127], [3.105, 5.04, 5.919], [7.08, 2.895, 9.586], [9.002, 1.358, 9.24], [5.537, 3.568, 3.83], [5.835, 8.913, 2.431], [10.105, 9.203, 1.177], [3.298, 0.347, 8.64], [2.106, 8.348, 9.441], [4.612, 0.084, 6.518], [8.11, 9.593, 6.979], [1.278, 6.158, 4.646], [4.335, 2.611, 8.934]]}}, "run_times": ["melt and quench on the learned potential PET-MAD-S 1.6 (with VASP's single points, to correct its pressure), 6 runs (97 to 102 atoms): 5,951 to 10,733 s each on 4 vCPUs (AMD EPYC).", "r²SCAN+rVV10 relaxation in VASP, 6 runs (97 to 102 atoms): 256 to 595 s each on 16 vCPUs (AMD EPYC).", "r²SCAN response to a field in VASP, 4 runs (97 to 102 atoms): 746 to 1,479 s each on 16 vCPUs (AMD EPYC).", "r²SCAN+rVV10 force constants in VASP, 4 runs (97 to 102 atoms): 405 to 513 s each on 16 vCPUs (AMD EPYC, Intel Xeon).", "r²SCAN+rVV10 elastic constants in VASP, 6 runs (97 to 102 atoms): 623 to 1,101 s each on 16 vCPUs (AMD EPYC, Intel Xeon).", "HSE06 levels in VASP, 4 runs (97 to 102 atoms): 127 to 279 s each on 16 vCPUs (AMD EPYC, Intel Xeon).", "r²SCAN optical spectrum in VASP, 4 runs (97 to 102 atoms): 351 to 728 s each on 16 vCPUs (AMD EPYC, Intel Xeon)."]}